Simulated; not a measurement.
{"formula": "CsSc3F10", "space_group": "Pmma", "property": "effective masses", "method": {"name": "r²SCAN without spin–orbit coupling or phonons, as the bare bands' conductivity masses, averaged over each edge's carriers at 300 K", "program": "The DFT code and BoltzTraP2 26.3.1", "known_error": "We have no test on bands as narrow as its holes', whose masses depend strongly on the functional, and whose real carriers often hop as small polarons, while in our tests the electrons' masses of 12 semiconductors were 8% off HSE06's."}, "notes": ["A carrier's mass is the harmonic mean over directions.", "The distance to the next band is the least at one k-point, among the states within 0.1 eV of the edge.", "Values are capped at 50 mₑ. A heavier mass is only rough, and the interpolation's noise can make it far too light.", "Coordinates of k are in the reciprocal axes of the conventional cell.", "The remaining notes are on the crystal's structure and ground state.", "The gap of a halide in r²SCAN is typically 25 to 35% too narrow, by our tests."], "structure": {"cell": {"a": 8.066, "b": 7.569, "c": 6.801}, "sites": [["Cs", "2e", 0.25, 0, 0.0156], ["Sc", "2b", 0, 0.5, 0], ["Sc", "4h", 0, 0.2306, 0.5], ["F", "2d", 0, 0.5, 0.5], ["F", "2f", 0.25, 0.5, 0.039], ["F", "4i", 0.0172, 0, 0.6708], ["F", "4k", 0.25, 0.2226, 0.4651], ["F", "8l", 0.0231, 0.3055, 0.7999]], "relaxed_in": "r²SCAN", "starting_structure": "a calculated one from the Materials Project"}, "values": {"electron_mass_mₑ": 2.2, "electron_masses_by_direction_mₑ": {"along a": 1.3, "along c": 2.9, "along b": 4.2}, "electron_density_of_states_mass_mₑ": 2.4, "effective_density_of_conduction_states_at_300_K_per_cm3": 9.2e+19, "conduction_bottom_at": "zone-boundary point k = (0, 0, 0.5)", "distance_to_the_next_conduction_band_eV": 0.09, "hole_mass_mₑ": 4.4, "hole_masses_by_direction_mₑ": {"along c": 1.6, "along b": 13, "along a": "over 50"}, "hole_density_of_states_mass_mₑ": 11, "effective_density_of_valence_states_at_300_K_per_cm3": 8.8e+20, "valence_top_at": "Γ", "distance_to_the_next_valence_band_eV": 0.0}, "ground_state": {"method": "r²SCAN", "program": "dft", "energy_above_hull_meV_per_atom": 0, "magnetic_order": "none"}, "notes_on_the_results": {"notes": ["Holes, whose edge lies at Γ: 1.65 mₑ along c, 12.7 along b and 6300 along a, with a harmonic mean of 4.37. Their density-of-states mass, with all bands and valleys, is 10.7 mₑ. Two bands meet at the edge, to within 5 meV."]}, "run_times": {"this_property": ["r²SCAN single point with band energies, 5 runs (28 atoms, 24 k-points): from 12 s (bands at 35 k-points) to 56 s (bands at 320 k-points) on 16 vCPUs (Intel Xeon), summing to 3.0 min.", "r²SCAN single point with band energies (28 atoms, 24 k-points, bands at 1 k-point): 18 s on 4 vCPUs (Intel Xeon).", "BoltzTraP2, band interpolation and Boltzmann transport (28 atoms, 8 bands, 438 irreducible k-points): 5 s on 4 vCPUs (AMD EPYC).", "Together these used 49 vCPU-minutes."]}}